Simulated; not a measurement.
{"formula": "NaLaMgTeO6", "space_group": "P2_1/m", "property": "dielectric response", "method": {"name": "r²SCAN perturbation theory, at 0 K", "program": "dft", "known_error": "In our tests against measurements, in r²SCAN, electronic permittivities of main-group and closed-shell compounds were typically 4% too high (65 crystals)."}, "notes": ["The indices and the reflectance, at normal incidence, hold well below the gap and above the vibrations, and the polarisability is by Clausius and Mossotti's relation. A single permittivity is a mean over directions, and the single index and the reflectance follow from the mean electronic permittivity. The principal indices are listed lowest first, and the birefringence is their spread.", "Tensors have x along a and y in the plane of a and b, and a Born tensor is that of the atom at its site's listed position, with a row for each direction of the field. An element's sites are numbered in the structure's order.", "The listed frequencies are harmonic, at Γ and transverse, with each degenerate set given once, and a negative one is imaginary. Stability away from Γ wasn't calculated.", "The values leave out spin–orbit coupling.", "The remaining notes are on the crystal's structure and ground state.", "The gap in r²SCAN is typically 20 to 30% too narrow, by our tests."], "structure": {"cell": {"a": 5.569, "b": 5.542, "c": 7.86, "beta": 90.29}, "sites": [["Na", "2e", 0.2364, 0.25, 0.4993], ["La", "2e", 0.2451, 0.25, 0.0012], ["Mg", "2e", 0.7484, 0.25, 0.2682], ["Te", "2e", 0.7445, 0.25, 0.7434], ["O", "2e", 0.6695, 0.25, 0.5132], ["O", "2e", 0.8069, 0.25, 0.9931], ["O", "4f", 0.0162, 0.5051, 0.2662], ["O", "4f", 0.4951, 0.509, 0.2008]], "relaxed_in": "r²SCAN", "starting_structure": "a calculated one from the Materials Project"}, "values": {"static_permittivity": null, "electronic_permittivity": 3.59, "ionic_permittivity": null, "refractive_index": 1.89, "principal_refractive_indices": [1.855, 1.907, 1.921], "birefringence": 0.066, "reflectance_below_the_gap": 0.096, "electronic_polarisability_Å3_per_formula_unit": 13.4, "static_permittivity_tensor": null, "electronic_permittivity_tensor": [[3.69, 0, 0], [0, 3.64, 0], [0, 0, 3.44]], "born_charges_e": [{"site": "Na", "mean": 1.21, "tensor": [[1.12, 0, -0.04], [0, 1.14, 0], [0.01, 0, 1.37]]}, {"site": "La", "mean": 3.96, "tensor": [[4.53, 0, -0.09], [0, 4.23, 0], [0.07, 0, 3.13]]}, {"site": "Mg", "mean": 2.43, "tensor": [[2.42, 0, 0.13], [0, 2.38, 0], [-0.21, 0, 2.49]]}, {"site": "Te", "mean": 4.61, "tensor": [[4.6, 0, 0.09], [0, 4.58, 0], [0.04, 0, 4.64]]}, {"site": "O1", "mean": -1.89, "tensor": [[-1.37, 0, -0.07], [0, -1.32, 0], [-0.12, 0, -2.96]]}, {"site": "O2", "mean": -2.16, "tensor": [[-2.4, 0, -0.28], [0, -2.1, 0], [-0.14, 0, -1.97]]}, {"site": "O3", "mean": -1.97, "tensor": [[-2.08, -0.42, -0.03], [-0.5, -2.17, -0.03], [0.04, -0.01, -1.65]]}, {"site": "O4", "mean": -2.12, "tensor": [[-2.36, 0.21, 0.16], [0.16, -2.28, -0.19], [0.13, -0.09, -1.7]]}], "infrared_active_frequencies_cm-1": [-55, 78, 126, 141, 143, 165, 183, 188, 240, 255, 290, 307, 320, 324, 346, 371, 377, 378, 399, 432, 485, 589, 609, 685, 689, 765, 811], "permittivity_that_each_adds": null, "other_optical_frequencies_cm-1": [-76, 42, 95, 97, 128, 129, 130, 135, 151, 165, 180, 207, 259, 304, 313, 318, 327, 335, 416, 424, 427, 438, 456, 514, 527, 588, 682, 691, 746, 805], "highest_polar_longitudinal_frequency_cm-1": 861}, "ground_state": {"method": "r²SCAN", "program": "dft", "energy_above_hull_meV_per_atom": 0, "magnetic_order": "none"}, "notes_on_the_results": {"notes": ["The static permittivity is too unsure to count as a result. A vibration at Γ is imaginary, at 76i cm⁻¹, so in r²SCAN the crystal would distort, unless zero-point motion or heat holds it. The ions' response holds only at a minimum. Moving the atoms along the vibration at 76i cm⁻¹ would lower the space group to P-1. From the electrons and the real vibrations alone, the static permittivity would be 26.0 along b, and from 14.3 to 15.4 in the plane of a and c, with a mean of 18.6. That leaves out a polar vibration that came out imaginary or at zero, so a real crystal's value may be far higher for a field along that vibration's dipole.", "The lowest optical vibration's kinetic energy is 94% O, and the highest one's 94% O.", "By site, the lowest vibration's kinetic energy is 74% O3 and 19% O4.", "The structure's symmetry forbids piezoelectricity."]}, "run_times": {"this_property": ["r²SCAN DFPT Γ-point phonons, permittivity and Born charges with their ground state (20 atoms, 36 k-points, further k-points of its own for the field's response): 44 s on 16 vCPUs (AMD EPYC)."]}}